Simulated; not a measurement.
{"fragment": "OH", "formula": "HO", "covered_by": "CH2CHCH2*, 3 in the cell, or 2.7 a nm²", "face": "Mo(110)", "about": "Part of a network of reactions for the thermal atomic layer deposition of Mo on itself. The slab was cut from the crystal at rev-vdW-DF2's lattice (a = 3.149 Å), and is 6.7 Å thick, with its lowest 50% of atoms held. In rev-vdW-DF2's tests of this slab with Cl, CO and an adatom, a finer k-mesh than the energies' moved an energy of adsorption by up to 0.03 eV (1.5%), a wider cell (where the site was the same) by 0.02 eV (0.8%), and more held layers by 0.02 eV (0.9%), where the percentages are of those energies' mean size. ", "method": "Plane-wave PAW DFT in our DFT code. rev-vdW-DF2 made the structures and vibrations, from starts that learned potentials proposed, and r²SCAN+rVV10, optB88-vdW and RPBE are single points on those structures. optB88-vdW is close kin to rev-vdW-DF2, so their agreement shows little. RPBE has no dispersion, so it binds large fragments too weakly, to the slab and to each other. A star marks what is adsorbed. Energies are electronic, with no zero-point energy unless they say so. PET-MAD ran with D3 dispersion. The slab is Mo64, with its lowest 32 atoms held, in a cell of 1.12 nm² by 22.5 Å, with a dipole correction. Its k-mesh is 2×2 shifted for structures and 3×3 for energies, which are extrapolated from a Gaussian smearing of 0.2 eV. Each energy had a search for lower electronic states. rev-vdW-DF2's also tested for a magnet, and the other methods have spin only where it found one. In a bond or a structure the slab's atoms are marked (s) and the layer's (l), and z is from the slab's highest atom under the layer alone. Atoms count as bonded within 1.22 times the sum of their covalent radii plus 0.1 Å, and hollows of different stacking aren't told apart. Wavenumbers are with the slab held still, so by the reduced mass the stretch of a bond to one of its atoms is too low, by up to about half where that atom is much the lighter. The layer is held still too, so the stretch of a heavy atom's bond to one of its light atoms can be several times too low. The layer's copies are spectators, and whatever the equation names is added to them. Every structure has that same count, which stay whole on the slab but are arranged anew, and its energy is taken against the layer alone, as its own search arranged it, which needn't be the lowest way. What is added can squeeze the spectators into the rest of a small cell, which can cost more than on a wide face at this coverage. Only a metal atom that is added, bare or in a complex, may bond to spectators, and not if one of its ligands is their like. Any other bond to one counts as another species, and so as another step. Whether such a layer would form, or last at a process's temperature, isn't tested here.", "the_layer_alone_in_rev-vdW-DF2": {"copies_by_their_bonds": {"C to 1 Mo; C to 2 Mo; C to 3 Mo; H to 1 Mo (×2)": 2, "C to 1 Mo; C to 3 Mo (×2); H to 1 Mo (×2)": 1}}, "known_errors": ["Against 9 binding energies of H, O and small molecules on Ru, Rh and Ir, derived from measurements, the mean absolute error was 0.33 eV (29% of the mean size) in rev-vdW-DF2, 0.49 (43%) in r²SCAN+rVV10, 0.33 (29%) in optB88-vdW and 0.29 (25%) in RPBE. In rev-vdW-DF2, all of them were too strong. RPBE's error is mostly that of NH₃ and two alkanes, which it binds too weakly or not at all. In rev-vdW-DF2, 7 differences between them of over 0.2 eV (0.61 on average) were 25% off, and 100% had the right sign. So rev-vdW-DF2 missed our pass mark (0.2 eV and 25%, with differences under 50% off and 85% right in sign). Trends between faces are barely tested. No measured case had a halogen, a precursor or a large ligand, or was on Mo or a compound.", "That check is of clean faces. Among spectators only two values were checked, water's binding among O on Ru and CO's barrier to burning among O on Rh (with 0.44 of a layer, against the measured 0.5), and the mean absolute error was 0.18 eV (20% of the mean size) in rev-vdW-DF2, 0.33 (37%) in r²SCAN+rVV10, 0.18 (21%) in optB88-vdW and 0.27 (30%) in RPBE. These are too few for a pass.", "A lower arrangement may exist. A fragment that is no step's reactant has seldom had such a start.", "Of 161 random states and tops on covered faces, a search twice as long from another seed found one lower by over 0.1 eV for 29 (18%), by 1.12 eV at most, and only a higher one for 25. It found one for 1 of the 2 that had none.", "In 14 random cases with no spin in the narrower cells, VASP's r²SCAN+rVV10 gave the saddles' heights over their two ends within 0.008 eV of this program's on average (1.0% of their mean size), and 0.04 eV at worst."], "search": "The learned potential PET-MAD relaxed 72 starts, and then 32 changes to the lowest. Some were set aside, as a spectator broke up (4 starts); it bonded to a spectator (3 starts). Another learned potential relaxed the lowest again. DFT relaxed 5 of the proposed structures.", "reaction": "H2O(g) → OH* + 0.5 H2(g)", "its_energy_eV": {"covered": {"rev-vdW-DF2": -1.22, "r²SCAN+rVV10": -1.36, "optB88-vdW": -1.29, "RPBE": -0.68, "range": "0.68 eV, 60% of their mean size (0.14 eV without RPBE)", "signs": "agree"}, "clean": {"rev-vdW-DF2": -1.41, "r²SCAN+rVV10": -1.56, "optB88-vdW": -1.47, "RPBE": -0.88}}, "rise_from_the_clean_face_eV": {"rev-vdW-DF2": 0.19, "r²SCAN+rVV10": 0.2, "optB88-vdW": 0.17, "RPBE": 0.2, "range": "0.03 eV, 16% of their mean size (0.03 eV without RPBE)", "signs": "agree"}, "in_rev-vdW-DF2": {"bonded": "O to 3 Mo", "bonded_on_the_clean_face": "O to 3 Mo", "bonds_to_the_slab_Å": {"O1–Mo(s)": [2.14, 2.24, 2.26]}, "own_bonds_Å": {"O1–H2": 0.97}, "bader_charge_e": -0.66, "bader_charges_e": {"O1": -1.21, "H2": 0.56}, "work_function_eV": {"the_layer_alone": 3.64, "with_it": 3.36}, "wavenumbers_cm-1": "234 257 397 499 578 3590", "to_the_nearest_spectators_Å": ["O1–H(l) 2.88", "O1–H(l) 3.07", "O1–H(l) 3.52"], "structure_Å": "O1 0.00 0.00 1.37; H2 -0.12 0.10 2.33; Mo(s) -0.23 -1.73 -0.07; Mo(s) -1.27 0.89 -0.11; Mo(s) 1.51 0.82 -0.07; H(l) 1.92 1.92 2.34; H(l) -0.65 -2.83 2.36; H(l) 3.22 -1.15 2.20"}, "run_times": ["a search for a fragment's layers with the learned potential PET-MAD (128 atoms): 2,305 s on 16 vCPUs (AMD EPYC).", "anneals by molecular dynamics, and relaxations with a learned potential, and not DFT (88 atoms): 115 s on one shared H100.", "relaxations with a learned potential, and not DFT, 2 runs (88 to 90 atoms): 1 to 2 s each on one shared H100.", "rev-vdW-DF2 relaxation of a slab in our DFT code, 9 runs (88 to 90 atoms): 65 to 291 s each on 16 vCPUs (AMD EPYC, Intel Xeon).", "rev-vdW-DF2 single point on a slab in our DFT code, with a search for lower electronic states, 5 runs (88 to 90 atoms): 32 to 494 s each on 16 vCPUs (AMD EPYC).", "a search for a fragment's poses with the learned potential PET-MAD (66 atoms): 62 s on 16 vCPUs (AMD EPYC).", "a search for a fragment's poses among spectators with the learned potential PET-MAD (90 atoms): 395 s on 16 vCPUs (Intel Xeon).", "r²SCAN+rVV10 single point on a slab in our DFT code, with a search for lower electronic states, 2 runs (88 to 90 atoms): 117 to 487 s each on 16 vCPUs (AMD EPYC, Intel Xeon).", "optB88-vdW single point on a slab in our DFT code, with a search for lower electronic states, 2 runs (88 to 90 atoms): 44 to 82 s each on 16 vCPUs (AMD EPYC, Intel Xeon).", "RPBE single point on a slab in our DFT code, with a search for lower electronic states, 2 runs (88 to 90 atoms): 41 to 66 s each on 16 vCPUs (AMD EPYC, Intel Xeon).", "rev-vdW-DF2 force constants of an adsorbate by finite differences in our DFT code (90 atoms): 292 s on 16 vCPUs (Intel Xeon)."]}